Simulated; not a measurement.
{"formula": "InSnSb2", "space_group": "R-3m", "property": "Mössbauer parameters", "of": {"nucleus": "119Sn"}, "method": {"name": "r²SCAN+rVV10", "program": "dft", "known_error": "In our tests its isomer shifts missed 27 measured ones by 0.12 mm/s on average, and its splittings were typically a quarter off, and too large for tin(II)."}, "notes": ["The parameters are for atoms at rest. Velocities are for the γ ray of 23.87 keV. The splitting has the sign of eQVzz, for the excited level's tabulated quadrupole moment Q of −132 mb (Stone, IAEA, INDC(NDS)-0833, 2021).", "The isomer shift is against CaSnO₃ or SnO₂, from the density at the nucleus by a straight line that is fitted to the measured shifts of 27 sites. How well it ranks similar crystals hasn't been tested.", "Spin–orbit coupling is left out, which can move the gradients at and beside In, Sn and Sb. In our tests it moved some heavy elements' by next to nothing, and Bi's in Bi₂Se₃ by over half."], "values": {"sites": {"Sn": {"isomer_shift_mm_per_s": 2.45, "quadrupole_splitting_mm_per_s": -0.06, "Vzz_1e21_V_per_m2": 0.67, "asymmetry": 0, "Vzz_axis": "along c"}}}, "structure": {"cell": {"a": 4.292, "c": 21.125}, "sites": [["In", "3a", 0, 0, 0], ["Sn", "3b", 0, 0, 0.5], ["Sb", "6c", 0, 0, 0.2502]], "relaxed_in": "r²SCAN+rVV10", "starting_structure": "a calculated one from the Alexandria database"}, "ground_state": {"method": "r²SCAN+rVV10", "program": "dft", "energy_above_hull_meV_per_atom": 73, "magnetic_order": "none"}, "notes_on_the_results": {"notes": ["At Sn, a coarser mesh of k-points changes the quadrupole splitting by 0.01 mm/s.", "By Löwdin's projections, Sn's valence shell holds 1.58 s and 2.32 p electrons, of which the p orbital along the axis of Vzz holds 0.76 electrons, and the two across it 0.78 each on average. These counts move charge from anions to cations, so they compare only between sites with like neighbours, and to about 0.03 electron. In our tests an imbalance of under 0.2 electron followed the gradient poorly. In a few test crystals an s electron was worth about +3.6 mm/s of shift, and a p electron −0.4."]}, "run_times": {"this_property": ["r²SCAN+rVV10 single point with electric field gradients, 2 runs (4 atoms): 8 s (4,000 k-points) and 12 s (8,788 k-points) on 16 vCPUs (AMD EPYC).", "r²SCAN+rVV10 single point (4 atoms, 2,048 k-points): 20 s on 4 vCPUs (AMD EPYC).", "Together these used 6.7 vCPU-minutes."]}}